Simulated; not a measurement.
{"reaction": "GeH3Cl → GeH2Cl + H", "what": "Loss of H from chlorogermane as a radical, in the gas", "about": "Each species is calculated as one uncharged molecule in vacuum, in its lowest form found, whatever its form in a real solid, liquid or vapour. Molecules are chosen to fill series, and some have never been made.", "series": ["Loss of H from MH3Cl as a radical, in the gas", "Loss of X from GeClX3 as a radical, in the gas", "Loss of H from GeH3Z as a radical, in the gas", "Loss of H from GeHₙCl₄₋ₙ as a radical, in the gas"], "method": {"program": "The DFT code, in Gaussian basis sets, with all electrons and scalar relativity (X2C).", "structures": "Shapes, conformers and spins were searched with the learned potential OrbMol-v2. The lowest few of each spin were then relaxed in PBE0-D3(BJ), which also gave the harmonic vibrations. That used x2c-TZVPPall on C and H, and the energies' basis on other atoms.", "energies": "Single points on those structures, each with a search for lower electronic states, in x2c-TZVPPall (quadruple zeta from K on) with added diffuse functions, and with no counterpoise correction. Open shells are unrestricted, and so is a singlet where that lowers it. Each species has the spin that is lowest in ωB97M-V, which is the main method. ωB97M(2) is a double hybrid.", "CCSD(T)": "On restricted Hartree–Fock orbitals, in x2c-TZVPPall, plus MP2's change on going to x2c-QZVPPall with added diffuse functions. Hf to Hg instead have cc-pwCVTZ-PP and cc-pwCVQZ-PP, with core potentials. The valence is correlated, with any shells just under it, and the rest is frozen. It isn't extrapolated to a complete basis.", "thermal_terms": "An ideal gas at 1 bar, of rigid rotors with PBE0-D3(BJ)'s unscaled harmonic vibrations. The entropy of modes under about 100 cm⁻¹ is damped by Grimme's formula. Only one conformer counts, so entropies and free energies of floppy molecules are rough. All the methods share these terms, and the spin–orbit shift.", "charges_and_bond_orders": "Intrinsic charges and spin populations come from the DFT code's own form of intrinsic atomic orbitals, and bond orders are Wiberg–Mayer indices in similar orbitals.", "spin_orbit_coupling": "Only degenerate radicals' first-order lowering is counted, from their PBE0 orbitals, or for a free atom from the DFT code's built-in PBE atom."}, "check_against_measurements": "On 36 measured main-group bond enthalpies (nearly all to H, halogens or alkyls, and none of them to Ga or In), ωB97M-V is off by a mean of 10 kJ/mol (3.1%), and passes the marks that were set beforehand. Its changes between like molecules are 18% off, and 40 of the 40 clear ones have the right sign. The other methods' mean errors are PBE0-D3(BJ) 4.7% on 39, r²SCAN-D4 5.4% on 39, ωB97M(2) 3.3%, CCSD(T) 3.3% on 38. Cases that the two ωB97M functionals were probably fitted to don't count for those.", "check_of_the_search": "Of 139 random reactions that were searched again, with 2.5 times the effort and other random starts, 0 of 263 species and 2 of 32 saddles came out over 4 kJ/mol lower. The largest fall in a barrier was 41 kJ/mol (13%). The reaction enthalpies moved by a mean of 0.1 kJ/mol (0.04%). That leaves out 1 whose repeat hadn't ended.", "products_less_reactants": {"enthalpy_at_298_K_kJ_per_mol": {"ωB97M-V": 343.5, "PBE0-D3(BJ)": 333.5, "r²SCAN-D4": 334.4, "ωB97M(2)": 350.3, "CCSD(T)": 351.9}, "agreement": "The 5 values agree on its sign. They span 18 kJ/mol, or 5% of ωB97M-V's.", "its_parts_kJ_per_mol": {"ωB97M-V electronic energy": 362.2, "spin–orbit shift": 0.0, "PBE0-D3(BJ) zero-point energy": -24.6, "heating to 298 K": 5.8}, "PBE0-D3(BJ)_entropy_at_298_K_J_per_mol_K": 126, "ωB97M-V_Gibbs_energy_at_1_bar_kJ_per_mol": {"298 K": 306, "500 K": 280, "700 K": 253}, "D3(BJ)_dispersion's_part_of_PBE0's_value_kJ_per_mol": 1.1}, "the_broken_bond_in_PBE0-D3(BJ)": {"ligand": "H", "distances_Å": {"Ge–H": 1.523}, "bond_order": 0.94, "relaxed_force_constant_N_per_m": 276, "ligand's_intrinsic_charge_e": -0.08, "ligand's_Bader_charge_e": -0.32, "electronic_energy_to_part_the_unrelaxed_fragments_kJ_per_mol": 352, "their_relaxation_afterwards_kJ_per_mol": {"the rest": 0, "the ligand": 0}}, "ceilings_on_the_rate": {"method": "A rough ceiling, as no path was searched: the equilibrium constant, times the rate at which the two products would rejoin if every collision of hard spheres 5 Å across did so, and at most kT/h. A barrier to rejoining, a change of spin or the need to line up makes the real rate lower, perhaps by powers of ten. It's the forward rate alone, in the high-pressure limit, so a small molecule at a reactor's pressure can be far slower, and a surface far faster. The rates aren't checked against measurements, and an error of 10 kJ/mol changes one 8-fold at 300 °C. The methods share their entropies, whose error can be tenfold too, and isn't in the spread.", "200 °C": {"log10_of_the_rate_per_s": {"ωB97M-V": -20.7, "PBE0-D3(BJ)": -19.6, "r²SCAN-D4": -19.7, "ωB97M(2)": -21.4, "CCSD(T)": -21.6}, "spread_across_methods_in_powers_of_ten": 2.0, "in_ωB97M-V": {"set_by": "the products' parting", "ΔH_kJ_per_mol": 346, "log10_of_the_prefactor_of_exp(−ΔH/RT)_per_s": 17.5}}, "300 °C": {"log10_of_the_rate_per_s": {"ωB97M-V": -14.0, "PBE0-D3(BJ)": -13.1, "r²SCAN-D4": -13.2, "ωB97M(2)": -14.7, "CCSD(T)": -14.8}, "spread_across_methods_in_powers_of_ten": 1.7, "in_ωB97M-V": {"set_by": "the products' parting", "ΔH_kJ_per_mol": 347, "log10_of_the_prefactor_of_exp(−ΔH/RT)_per_s": 17.6}}, "400 °C": {"log10_of_the_rate_per_s": {"ωB97M-V": -9.4, "PBE0-D3(BJ)": -8.6, "r²SCAN-D4": -8.7, "ωB97M(2)": -9.9, "CCSD(T)": -10.0}, "spread_across_methods_in_powers_of_ten": 1.4, "in_ωB97M-V": {"set_by": "the products' parting", "ΔH_kJ_per_mol": 348, "log10_of_the_prefactor_of_exp(−ΔH/RT)_per_s": 17.6}}}, "species": [{"species": "GeH3Cl", "name": "chlorogermane", "formula": "H3ClGe", "spin": "singlet", "starts_relaxed": {"by the learned potential": 16, "by DFT, until clearly higher": 3}, "in_PBE0-D3(BJ)": {"bonds_to_the_centre": [{"ligand": "H", "count": 3, "distances_Å": {"Ge–H": 1.522}, "bond_order": 0.94, "relaxed_force_constant_N_per_m": 276, "ligand's_intrinsic_charge_e": -0.08}, {"ligand": "Cl", "count": 1, "distances_Å": {"Ge–Cl": 2.154}, "bond_order": 0.89, "relaxed_force_constant_N_per_m": 247, "ligand's_intrinsic_charge_e": -0.34}], "angles_degrees": {"Cl–Ge–H": [107], "H–Ge–H": [112]}, "centre's_charge_e": {"intrinsic": 0.58, "Bader": 1.54}, "dipole_moment_D": 2.06, "highest_filled_level_eV": -8.76, "orbital_gap_eV": 8.04, "zero_point_energy_kJ_per_mol": 64.3, "entropy_at_298_K_J_per_mol_K": 264, "strongest_harmonic_infrared_bands_[cm⁻¹,km/mol]": [[419, 56], [848, 147], [876, 81], [2171, 46], [2184, 192]], "atoms_Å": "Ge 0.000 0.000 0.000; H 0.322 -1.487 0.043; H -0.021 0.537 -1.425; H 0.923 0.808 0.902; Cl -1.994 0.229 0.782"}}, {"species": "GeH2Cl", "name": "chlorodihydridogermanium", "formula": "H2ClGe", "spin": "doublet", "⟨S²⟩_in_ωB97M-V": 0.752, "starts_relaxed": {"by the learned potential": 16, "by DFT, until clearly higher": 3}, "in_PBE0-D3(BJ)": {"bonds_to_the_centre": [{"ligand": "H", "count": 2, "distances_Å": {"Ge–H": 1.539}, "bond_order": 0.94, "relaxed_force_constant_N_per_m": 250, "ligand's_intrinsic_charge_e": -0.07}, {"ligand": "Cl", "count": 1, "distances_Å": {"Ge–Cl": 2.155}, "bond_order": 0.99, "relaxed_force_constant_N_per_m": 242, "ligand's_intrinsic_charge_e": -0.31}], "angles_degrees": {"Cl–Ge–H": [107], "H–Ge–H": [113]}, "centre's_charge_e": {"intrinsic": 0.45, "Bader": 1.16}, "centre's_intrinsic_spin_population": 0.82, "dipole_moment_D": 1.83, "highest_filled_level_eV": -6.69, "orbital_gap_eV": 3.33, "zero_point_energy_kJ_per_mol": 39.7, "entropy_at_298_K_J_per_mol_K": 275, "strongest_harmonic_infrared_bands_[cm⁻¹,km/mol]": [[415, 55], [660, 30], [829, 55], [2046, 64], [2104, 131]], "atoms_Å": "Ge 0.000 0.000 0.000; H -0.941 0.730 0.975; H 0.000 0.631 -1.404; Cl 1.995 0.237 0.779"}}, {"species": "H", "name": "hydrogen atom", "formula": "H", "smiles": "[H]", "spin": "doublet", "⟨S²⟩_in_ωB97M-V": 0.75}], "run_times": ["search over shapes, conformers and spins, with the learned potential OrbMol-v2, 2 runs (4 to 5 atoms): 15 to 16 s each on 4 vCPUs (AMD EPYC).", "PBE0-D3(BJ) relaxations and vibrations, in the DFT code, 3 runs (1 to 5 atoms): 4 to 99 s each on 4 vCPUs (AMD EPYC, Intel Xeon).", "single points in four functionals, with PBE0's charges and bond orders, in the DFT code, 3 runs (1 to 5 atoms): 7 to 28 s each on 4 vCPUs (AMD EPYC, Intel Xeon).", "CCSD(T) in a triple-zeta basis, and MP2 in a quadruple-zeta one, in the DFT code, 3 runs (1 to 5 atoms): 2 to 22 s each on 4 vCPUs (AMD EPYC).", "PBE0-D3(BJ) single points of the two unrelaxed fragments, in the DFT code (4 atoms): 7 s on 4 vCPUs (AMD EPYC)."]}